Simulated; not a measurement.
{"formula": "TeSe2", "space_group": "R-3m", "property": "effective masses", "method": {"name": "r²SCAN+rVV10 without spin–orbit coupling or phonons, as the bare bands' conductivity masses, averaged over each edge's carriers at 300 K", "program": "The DFT code and BoltzTraP2 26.3.1"}, "notes": ["A carrier's mass is the harmonic mean over directions.", "The distance to the next band is the least at one k-point, among the states within 0.1 eV of the edge.", "A density-of-states mass gives the effective density of states at 300 K, and can lie under the conductivity mass where a band isn't parabolic.", "Spin–orbit coupling on its heavy atoms can change the masses markedly.", "The remaining notes are on the crystal's structure and ground state.", "The ground state's two gaps alone don't show whether spin–orbit coupling has inverted the bands.", "With spin–orbit coupling a gap in r²SCAN+rVV10 is usually too narrow, unless the bands are inverted, so it needn't be nearer the real one than the gap without."], "caution": "Some of these results are doubtful; see the notes after them.", "values": {"electron_mass_mₑ": 0.1, "electron_masses_by_direction_mₑ": {"in the ab plane": 0.098, "along c": 0.12}, "electron_density_of_states_mass_mₑ": 0.093, "effective_density_of_conduction_states_at_300_K_per_cm3": 7.1e+17, "conduction_bottom_at": "Γ", "distance_to_the_next_conduction_band_eV": 0.79, "hole_mass_mₑ": 0.55, "hole_masses_by_direction_mₑ": {"in the ab plane": 0.76, "along c": 0.36}, "hole_density_of_states_mass_mₑ": 1.2, "effective_density_of_valence_states_at_300_K_per_cm3": 3.4e+19, "valence_top_at": "Γ", "distance_to_the_next_valence_band_eV": 0.26}, "structure": {"cell": {"a": 3.937, "c": 37.108}, "sites": [["Te", "3a", 0, 0, 0], ["Te", "3b", 0, 0, 0.5], ["Se", "6c", 0, 0, 0.1217], ["Se", "6c", 0, 0, 0.2884]], "relaxed_in": "r²SCAN+rVV10", "starting_structure": "a calculated one from the Alexandria database"}, "ground_state": {"method": "r²SCAN+rVV10", "program": "dft", "energy_above_hull_meV_per_atom": 14, "magnetic_order": "none"}, "notes_on_the_results": {"notes": ["Spin–orbit coupling may invert these bands, which would make these masses false.", "The remaining notes are on the crystal's structure and ground state.", "The crystal's relaxation began in space group C2/m with 6 atoms in the primitive cell, and ended within 0.03 Å of the higher symmetry of space group R-3m.", "The crystal lies 14 meV per atom above another structure of this formula, one from the Materials Project in space group C2, whose strongest bonds, judged by their lengths, form chains.", "In r²SCAN+rVV10, a gap as narrow as this crystal's is often half the real one, or less."], "on_the_method": {"known_error": "Spin–orbit coupling takes much of this crystal's gap, so these masses can be far off, which our tests don't cover."}}, "run_times": {"this_property": ["r²SCAN+rVV10 single point with band energies (6 atoms, 128 k-points, bands at 102 k-points): 13 s on 4 vCPUs (AMD EPYC).", "r²SCAN+rVV10 single point with band energies, 4 runs (6 atoms, 128 k-points): from 6 s (bands at 263 k-points) to 8 s (bands at 320 k-points) on 16 vCPUs (AMD EPYC), summing to 29 s.", "BoltzTraP2, band interpolation and Boltzmann transport (6 atoms, 3 bands, 627 irreducible k-points): 8 s on 4 vCPUs (AMD EPYC).", "Together these used 9.1 vCPU-minutes."]}}